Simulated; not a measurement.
{"series": "Al through monolayer h-BN with no defect, under biaxial tension", "what_changes": "the strain", "about": "These values are gathered from the members' own records, and the series may have further members that aren't given here. A pair of members is compared in the methods that have both. The methods disagree on it if two put it in opposite orders, each by more than any stated margin, and it's otherwise too close to tell if one is within that margin. Signs are counted likewise. A percentage is null where the mean size is within the margin. Agreement between methods doesn't show that they're right.", "quantities": [{"quantity": "the barrier for one neutral atom to pass through, from where it lands on the upper face (0 where it falls into the opening; a low one can hide a deep trap, as it leaves out the energy to get away), in eV", "methods_and_checks": ["Plane-wave PAW DFT in our DFT code, on a neutral, free-standing sheet. r²SCAN+rVV10 (in TaS₂ and NbS₂, rev-vdW-DF2) relaxed the minima and paths, which the learned potential PET-MAD-S 1.6 proposed, and the other functionals are single points at its structures. The barriers are unchecked, as we found no measured one for a metal's passage through a known opening. Against related measurements, mostly on supported sheets or bulk crystals, r²SCAN+rVV10 missed two of our marks. Taking a top under the free atom's energy plus 0.3 eV as passable, it gave 4 of 5 reported outcomes (3 of them inferred with DFT's help), but not the only one that was blocked, Au at bilayer silica. For K on graphene it gave a binding 46% (0.46 eV) stronger, and a height just over 7% lower, than those on graphite, against marks of 25% and 7%. It met our marks on 6 bond lengths in graphene's holes (1.2% off on average; 4 are EXAFS fits of N-doped carbon powders) and on adatoms' sites and magnetism (5 of 6 right, but not Co's site). The search can miss a lower path or minimum. A second one, with other random starts and twice the effort, moved 5 of 58 random cases' barriers by over 0.1 eV: one down by 0.4 eV (53%), and four up by 8 to 14%. Another learned potential led DFT to a barrier over 0.1 eV lower in 2 of 27 (by 4 to 5%), and to such a deeper minimum in 1 of 28 (by 7% of its binding). Cells about twice as large moved 10 barriers by 0.05 eV on average (1.5% of their mean, but 45% of the smallest), and their binding energies by up to 7%, though the cases that depend most on the k-mesh weren't among them. In 4 cases VASP, on the same structures, differed by up to 0.02 eV in the barrier (at most 8%) and up to 0.13 eV in the binding energy (29% of that one)."], "members": [{"member": "0%", "r²SCAN+rVV10": 5.69, "HSE06+rVV10": 6.11, "rev-vdW-DF2": 5.66, "RPBE": 5.28}, {"member": "2%", "r²SCAN+rVV10": 5.56, "HSE06+rVV10": 5.82, "rev-vdW-DF2": 5.73, "RPBE": 5.6}, {"member": "4%", "r²SCAN+rVV10": 4.7, "HSE06+rVV10": 4.84, "rev-vdW-DF2": 5.0, "RPBE": 5.01}, {"member": "6%", "r²SCAN+rVV10": 2.54, "HSE06+rVV10": 2.76, "rev-vdW-DF2": 2.84, "RPBE": 2.94}], "agreement": {"margin": 0.1, "all methods": {"on_each_member's_sign": {"agree": 4, "disagree": 0}, "on_each_pair's_order": {"agree": 5, "disagree": 1}}, "HSE06+rVV10 against r²SCAN+rVV10": {"on_each_member's_sign": {"agree": 4, "disagree": 0}, "on_each_pair's_order": {"agree": 6, "disagree": 0}, "mean_difference": 0.26, "mean_absolute_difference_as_percent_of_the_mean_size": 5.6, "mean_absolute_difference_in_changes_between_members_as_percent_of_their_mean_size": 8.5}, "rev-vdW-DF2 against r²SCAN+rVV10": {"on_each_member's_sign": {"agree": 4, "disagree": 0}, "on_each_pair's_order": {"agree": 5, "disagree": 0, "too_close_to_tell": 1}, "mean_difference": 0.185, "mean_absolute_difference_as_percent_of_the_mean_size": 4.3, "mean_absolute_difference_in_changes_between_members_as_percent_of_their_mean_size": 10.9}, "RPBE against r²SCAN+rVV10": {"on_each_member's_sign": {"agree": 4, "disagree": 0}, "on_each_pair's_order": {"agree": 5, "disagree": 1}, "mean_difference": 0.085, "mean_absolute_difference_as_percent_of_the_mean_size": 6.3, "mean_absolute_difference_in_changes_between_members_as_percent_of_their_mean_size": 26.2}}}, {"quantity": "the atom's binding energy in the deepest minimum that was found at the opening with the sheet's atoms in their places, from the free atom (positive where it binds), in eV", "methods_and_checks": ["Plane-wave PAW DFT in our DFT code, on a neutral, free-standing sheet. r²SCAN+rVV10 (in TaS₂ and NbS₂, rev-vdW-DF2) relaxed the minima and paths, which the learned potential PET-MAD-S 1.6 proposed, and the other functionals are single points at its structures. The barriers are unchecked, as we found no measured one for a metal's passage through a known opening. Against related measurements, mostly on supported sheets or bulk crystals, r²SCAN+rVV10 missed two of our marks. Taking a top under the free atom's energy plus 0.3 eV as passable, it gave 4 of 5 reported outcomes (3 of them inferred with DFT's help), but not the only one that was blocked, Au at bilayer silica. For K on graphene it gave a binding 46% (0.46 eV) stronger, and a height just over 7% lower, than those on graphite, against marks of 25% and 7%. It met our marks on 6 bond lengths in graphene's holes (1.2% off on average; 4 are EXAFS fits of N-doped carbon powders) and on adatoms' sites and magnetism (5 of 6 right, but not Co's site). The search can miss a lower path or minimum. A second one, with other random starts and twice the effort, moved 5 of 58 random cases' barriers by over 0.1 eV: one down by 0.4 eV (53%), and four up by 8 to 14%. Another learned potential led DFT to a barrier over 0.1 eV lower in 2 of 27 (by 4 to 5%), and to such a deeper minimum in 1 of 28 (by 7% of its binding). Cells about twice as large moved 10 barriers by 0.05 eV on average (1.5% of their mean, but 45% of the smallest), and their binding energies by up to 7%, though the cases that depend most on the k-mesh weren't among them. In 4 cases VASP, on the same structures, differed by up to 0.02 eV in the barrier (at most 8%) and up to 0.13 eV in the binding energy (29% of that one)."], "members": [{"member": "0%", "r²SCAN+rVV10": 0.3, "HSE06+rVV10": 0.32, "rev-vdW-DF2": 0.32, "RPBE": -0.04}, {"member": "2%", "r²SCAN+rVV10": 0.33, "HSE06+rVV10": 0.35, "rev-vdW-DF2": 0.35, "RPBE": -0.04}, {"member": "4%", "r²SCAN+rVV10": 0.4, "HSE06+rVV10": 0.39, "rev-vdW-DF2": 0.39, "RPBE": 0.0}, {"member": "6%", "r²SCAN+rVV10": 0.51, "HSE06+rVV10": 0.5, "rev-vdW-DF2": 0.49, "RPBE": 0.08}], "agreement": {"margin": 0.1, "all methods": {"on_each_member's_sign": {"agree": 0, "disagree": 0, "too_close_to_tell": 4}, "on_each_pair's_order": {"agree": 2, "disagree": 0, "too_close_to_tell": 4}}, "HSE06+rVV10 against r²SCAN+rVV10": {"on_each_member's_sign": {"agree": 4, "disagree": 0}, "on_each_pair's_order": {"agree": 3, "disagree": 0, "too_close_to_tell": 3}, "mean_difference": 0.005, "mean_absolute_difference_as_percent_of_the_mean_size": 3.9, "mean_absolute_difference_in_changes_between_members_as_percent_of_their_mean_size": 17.1}, "rev-vdW-DF2 against r²SCAN+rVV10": {"on_each_member's_sign": {"agree": 4, "disagree": 0}, "on_each_pair's_order": {"agree": 2, "disagree": 0, "too_close_to_tell": 4}, "mean_difference": 0.0025, "mean_absolute_difference_as_percent_of_the_mean_size": 4.5, "mean_absolute_difference_in_changes_between_members_as_percent_of_their_mean_size": 21.4}, "RPBE against r²SCAN+rVV10": {"on_each_member's_sign": {"agree": 0, "disagree": 0, "too_close_to_tell": 4}, "on_each_pair's_order": {"agree": 2, "disagree": 0, "too_close_to_tell": 4}, "mean_difference": -0.385, "mean_absolute_difference_as_percent_of_the_mean_size": 100.0, "mean_absolute_difference_in_changes_between_members_as_percent_of_their_mean_size": 42.9}}}]}